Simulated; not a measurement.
{"formula": "LiBaTaS4", "space_group": "P2_1/m", "property": "refractive index and optical absorption", "method": {"name": "r²SCAN+rVV10 by independent particles, moved to HSE06's gap, without excitons, local fields, phonons or spin–orbit coupling", "program": "dft", "known_error": "In our tests on 54 crystals with direct gaps over 1.2 eV, it missed the refractive index measured below the gap by 3% on average, while Abbe numbers were about a quarter too high, and absorption near the edge was often only half the measured."}, "notes": ["The onsets share the error of HSE06's gap. In our tests on 150 semiconductors to which it gave 1 to 4 eV, HSE06 missed the measured gap by 0.3 eV on average, and was up to about 1 eV too narrow in ionic ones.", "Coordinates of k are in the reciprocal axes of the conventional cell.", "The remaining notes are on the crystal's structure and ground state.", "The gap in r²SCAN+rVV10 is typically 20 to 30% too narrow, by our tests."], "caution": "The crystal's structure or ground state is in some doubt; see the notes after the results.", "values": {"refractive_index_at_long_wavelengths": 2.3, "electronic_permittivity": 5.31, "refractive_index_at_589_nm": 2.45, "refractive_index_at_589_nm_by_polarisation": {"at 30° from a": 2.39, "along b": 2.44, "at 46° from c": 2.52}, "birefringence_at_long_wavelengths": 0.096, "birefringence_at_589_nm": 0.125, "abbe_number": 12, "onset_of_direct_absorption_at_1_per_μm_eV": 3.48, "onset_above_band_gap_eV": 0.42, "onset_of_direct_absorption_at_10_per_μm_eV": 3.61, "direct_absorption_at_589_nm_per_μm": 0, "efficiency_of_an_ideal_solar_cell_0.5_μm_thick_by_direct_absorption_percent": 1.6}, "structure": {"cell": {"a": 6.462, "b": 6.882, "c": 8.377, "beta": 106}, "sites": [["Li", "2e", 0.3007, 0.25, -0.0159], ["Ba", "2e", 0.2575, 0.25, 0.4396], ["Ta", "2e", 0.7293, 0.25, 0.8235], ["S", "2e", 0.9576, 0.25, 0.0802], ["S", "2e", 0.8823, 0.25, 0.6089], ["S", "4f", 0.5054, 0.0032, 0.2201]], "relaxed_in": "r²SCAN+rVV10", "starting_structure": "a calculated one from the Alexandria database"}, "ground_state": {"method": "r²SCAN+rVV10", "program": "dft", "energy_above_hull_meV_per_atom": 89, "magnetic_order": "none"}, "notes_on_the_results": {"notes": ["Every transition is moved up by 0.61 eV, which makes the least direct gap 3.20 eV, as in HSE06. The band gap in HSE06 is 3.07 eV, and without phonons nothing is absorbed between the two.", "The transition across r²SCAN+rVV10's least direct gap, at a point near k = (0.22, 0, −0.06), is forbidden or nearly so: its Kane energy 2|p|²/m is under 0.01 eV. The first transition at that point whose mean Kane energy is 1 eV or more lies 0.97 eV higher.", "Some polarisation reaches 1 per μm at 3.31 eV, and at 3.63 eV all of them do, a spread of 0.32 eV. The first polarisation lies along b and the last at 29° from a, 90° apart. In between, the strongest absorption falls back to 1.4 per μm, at 3.44 eV.", "Up to 10 eV, the mean ε₂, smoothed by 0.1 eV, has peaks of 8.2 at 4.3 eV and 5.8 at 7.4 eV.", "Sunlight (AM1.5G) offers 1.5 mA/cm² above the band gap of 3.07 eV, of which a film 500 nm thick on a mirror, with no reflection at its front, absorbs 0.6 by direct transitions. With only the radiative loss of a perfect absorber with that gap, a film's efficiency would be 1.6%.", "The remaining notes are on the crystal's structure and ground state.", "The crystal's relaxation moved far from the starting structure."]}, "run_times": {"this_property": ["HSE06 single point with band energies (14 atoms, 24 k-points, bands at 5 k-points): 22 s on 16 vCPUs (Intel Xeon).", "r²SCAN+rVV10 single point with independent-particle optics (14 atoms, 48 k-points, 24-point k-mesh for the optics, 136 bands, k·p interpolation between the k-points): 2.5 min on 4 vCPUs (Intel Xeon).", "r²SCAN+rVV10 single point with independent-particle optics (14 atoms, 48 k-points, 1 k-point for the optics, 49 empty bands): 57 s on 4 vCPUs (Intel Xeon).", "Together these used 19 vCPU-minutes."]}}